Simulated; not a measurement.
{"material": "amorphous Hf₀.₇Al₀.₃O₁.₈₅ on GaAs", "family": "amorphous insulators on silicon, germanium and other cubic channels", "design": {"channel": "GaAs", "host": "Hf", "guest": "Al", "share": 0.3, "nitrogen": 0}, "what": "one cell of amorphous Hf₀.₇Al₀.₃O₁.₈₅", "formula": "Al12Hf28O74", "method": "Quenched from the melt with the learned potential PET-MAD, which also gave the vibrations, and relaxed with its cell in r²SCAN (our DFT code). The gap with vibrations is from one snapshot, so its difference from the gap at rest is noisy. A gap is at Γ. It passes over one filled level for every 20 anions, and up to as many empty ones that are spread over fewer than ten atoms. The optical permittivity is from r²SCAN in VASP.", "check_against_measurements": {"summary": "This method failed its check, against internal photoemission from one group on 12 channels and photoemission from seven groups on silicon. Between channels, a change in the insulator's conduction edge over the channel's valence edge was 0.68 eV off (root mean square), where 0.5 was allowed and predicting no change gives 0.70. A change of insulator was 0.69 eV off for electrons, against 0.64, and 0.87 for holes, against 0.92. Without silica, both were about twice as far off as predicting no change. Against internal photoemission, the conduction edges of insulators other than silica lay 0.5 eV too low on silicon, on average, and 0.5 eV too high on germanium. Barriers for holes were 0.7 eV too high on average, and Al₂O₃'s and HfO₂'s on silicon 0.9 to 2.3 eV too high. Nine of the alloy channels weren't compared, SiGe among them. The channel's gap, which the barrier for electrons subtracts, is unchecked, as are the density, the permittivity and the bonds.", "properties": {}}, "caveats": ["By our own rule, a cell is partly crystallised if its cations' strongest Bragg peak is over half a perfect crystal's. Glassy ones have 0.15 to 0.4 of it, and some lie between.", "The hybrid's gaps of these glasses can miss those of real films by about 2 eV either way. Silica's is 9.9 eV against a measured 8.9 (Afanas'ev and Stesmans, 2000)."], "quench_ps": 13.8, "partly_crystallised": false, "density_g_cm3": 7.673, "optical_permittivity_zz": 3.814, "gap_ev": {"r2scan": 4.556, "hse06": 5.672, "dielectric_dependent_pbe0": 6.554, "dielectric_dependent_pbe0_with_vibrations": 6.435}, "cations": {"Al": {"anions_around": 4.667, "median_bond_angstrom": 1.807}, "Hf": {"anions_around": 6.393, "median_bond_angstrom": 2.109}}, "largest_force_left_ev_angstrom": 0.047, "structure_from_learned_potential": {"lattice_angstrom": [[11.221, 0.0, 0.0], [0.0, 11.221, 0.0], [0.0, 0.0, 11.221]], "sites_fractional": [["O", 0.1035, 0.2185, 0.3939], ["O", 0.6016, 0.4206, 0.908], ["O", 0.3983, 0.9972, 0.0563], ["Hf", 0.8738, 0.9759, 0.2714], ["O", 0.0746, 0.126, 0.1712], ["Hf", 0.1828, 0.3123, 0.9033], ["Hf", 0.9641, 0.9458, 0.5505], ["O", 0.0967, 0.5444, 0.448], ["Hf", 0.9618, 0.6579, 0.3884], ["O", 0.2791, 0.4465, 0.9907], ["O", 0.8044, 0.6685, 0.0831], ["O", 0.9249, 0.7903, 0.9009], ["O", 0.7984, 0.6069, 0.3079], ["O", 0.7912, 0.4937, 0.7753], ["O", 0.5332, 0.8195, 0.068], ["Hf", 0.1992, 0.7666, 0.6079], ["Al", 0.39, 0.1628, 0.7323], ["Hf", 0.7711, 0.8335, 0.8165], ["O", 0.9119, 0.7959, 0.2733], ["Hf", 0.3012, 0.3198, 0.1533], ["O", 0.6797, 0.3164, 0.157], ["Al", 0.1418, 0.0795, 0.3171], ["Al", 0.9073, 0.1587, 0.8722], ["Hf", 0.5658, 0.2733, 0.5609], ["O", 0.0252, 0.9878, 0.3772], ["O", 0.9799, 0.4781, 0.6827], ["O", 0.1579, 0.725, 0.7881], ["O", 0.8973, 0.3325, 0.5118], ["Hf", 0.9431, 0.4679, 0.8684], ["O", 0.2669, 0.7088, 0.4448], ["O", 0.503, 0.9437, 0.4329], ["O", 0.5994, 0.5748, 0.1262], ["Al", 0.0229, 0.2329, 0.5287], ["O", 0.711, 0.9274, 0.1854], ["O", 0.3964, 0.8414, 0.2593], ["O", 0.8413, 0.4187, 0.0167], ["Hf", 0.6046, 0.5137, 0.7658], ["O", 0.8599, 0.1807, 0.0246], ["Al", 0.8252, 0.2837, 0.3769], ["O", 0.2943, 0.19, 0.2692], ["O", 0.0019, 0.2908, 0.86], ["Al", 0.5021, 0.5191, 0.2372], ["O", 0.956, 0.9386, 0.1082], ["O", 0.4611, 0.3714, 0.1917], ["O", 0.3871, 0.6008, 0.2995], ["Hf", 0.6747, 0.5984, 0.451], ["Hf", 0.6967, 0.2919, 0.9791], ["Al", 0.8396, 0.4601, 0.6107], ["Al", 0.5715, 0.272, 0.2797], ["O", 0.6231, 0.4678, 0.3274], ["O", 0.1119, 0.9153, 0.6722], ["O", 0.2962, 0.4399, 0.4827], ["Hf", 0.4768, 0.7981, 0.7734], ["O", 0.8268, 0.8858, 0.6582], ["Hf", 0.7588, 0.4911, 0.1748], ["Hf", 0.4457, 0.7582, 0.4227], ["O", 0.2668, 0.0523, 0.4265], ["O", 0.6057, 0.9174, 0.7174], ["O", 0.2679, 0.5904, 0.6508], ["O", 0.5341, 0.1132, 0.2264], ["O", 0.2773, 0.6518, 0.0549], ["O", 0.4261, 0.0326, 0.8184], ["O", 0.0978, 0.3507, 0.0771], ["O", 0.5879, 0.1507, 0.975], ["Hf", 0.9538, 0.256, 0.1506], ["Al", 0.2504, 0.5574, 0.3736], ["O", 0.0531, 0.6371, 0.2169], ["O", 0.7652, 0.2026, 0.8204], ["O", 0.1725, 0.0198, 0.9478], ["O", 0.4424, 0.6129, 0.7969], ["O", 0.634, 0.7622, 0.5309], ["Hf", 0.9637, 0.7539, 0.095], ["O", 0.6773, 0.2543, 0.4059], ["Al", 0.3928, 0.5169, 0.5832], ["O", 0.1677, 0.462, 0.8036], ["Hf", 0.657, 0.9365, 0.5364], ["O", 0.8844, 0.3845, 0.265], ["O", 0.1327, 0.8268, 0.0357], ["Hf", 0.6247, 0.0876, 0.7931], ["O", 0.0281, 0.5833, 0.9787], ["O", 0.6474, 0.702, 0.7991], ["O", 0.6452, 0.1121, 0.6042], ["O", 0.9673, 0.1107, 0.5972], ["O", 0.4946, 0.601, 0.5098], ["Hf", 0.3273, 0.827, 0.0888], ["O", 0.9528, 0.017, 0.8411], ["O", 0.3547, 0.7993, 0.9012], ["Hf", 0.3912, 0.0185, 0.3005], ["O", 0.0352, 0.7715, 0.5101], ["Hf", 0.2855, 0.2438, 0.454], ["O", 0.6905, 0.9541, 0.9225], ["O", 0.2589, 0.1903, 0.8033], ["O", 0.8043, 0.9532, 0.4388], ["O", 0.4638, 0.2777, 0.407], ["O", 0.8453, 0.5931, 0.5214], ["Hf", 0.148, 0.5347, 0.1058], ["Hf", 0.2779, 0.6118, 0.8688], ["Hf", 0.1388, 0.4677, 0.6118], ["Al", 0.1089, 0.9876, 0.0939], ["O", 0.1531, 0.2942, 0.5957], ["Al", 0.321, 0.0766, 0.9372], ["O", 0.3007, 0.2135, 0.0147], ["O", 0.3905, 0.1848, 0.5831], ["O", 0.4765, 0.4181, 0.6633], ["O", 0.3785, 0.8102, 0.6259], ["O", 0.6802, 0.4416, 0.5854], ["O", 0.8681, 0.1602, 0.2866], ["Hf", 0.5836, 0.0029, 0.0768], ["Hf", 0.0753, 0.8901, 0.8514], ["O", 0.5288, 0.2307, 0.7534], ["O", 0.2213, 0.9641, 0.2056], ["Hf", 0.6611, 0.747, 0.1645], ["O", 0.2176, 0.4521, 0.2517], ["O", 0.5923, 0.7127, 0.3213]]}, "structure_after_r2scan": {"lattice_angstrom": [[11.247, -0.024, 0.032], [-0.024, 11.278, -0.157], [0.032, -0.157, 11.101]], "sites_fractional": [["O", 0.1045, 0.218, 0.3969], ["O", 0.6026, 0.4183, 0.9071], ["O", 0.3983, 0.0001, 0.0622], ["Hf", 0.8695, 0.9736, 0.2733], ["O", 0.0782, 0.1271, 0.1711], ["Hf", 0.1837, 0.3122, 0.8981], ["Hf", 0.9663, 0.9495, 0.5531], ["O", 0.0978, 0.5486, 0.4509], ["Hf", 0.9628, 0.6593, 0.3902], ["O", 0.2797, 0.4476, 0.9883], ["O", 0.8007, 0.6701, 0.0827], ["O", 0.9233, 0.7881, 0.9], ["O", 0.8015, 0.6045, 0.3091], ["O", 0.7922, 0.4902, 0.7773], ["O", 0.5318, 0.8202, 0.0511], ["Hf", 0.201, 0.768, 0.6101], ["Al", 0.3902, 0.1575, 0.7323], ["Hf", 0.7735, 0.8343, 0.8151], ["O", 0.9116, 0.796, 0.2765], ["Hf", 0.2999, 0.318, 0.1549], ["O", 0.6795, 0.3154, 0.1556], ["Al", 0.1417, 0.0787, 0.3189], ["Al", 0.9099, 0.158, 0.8645], ["Hf", 0.566, 0.2735, 0.5631], ["O", 0.0239, 0.9899, 0.3783], ["O", 0.9806, 0.4835, 0.6818], ["O", 0.1511, 0.7222, 0.7851], ["O", 0.8973, 0.3313, 0.5144], ["Hf", 0.9458, 0.468, 0.8676], ["O", 0.2687, 0.7083, 0.4459], ["O", 0.5017, 0.9411, 0.4321], ["O", 0.5985, 0.5693, 0.1207], ["Al", 0.0232, 0.2343, 0.5334], ["O", 0.7067, 0.9229, 0.1854], ["O", 0.397, 0.8396, 0.2543], ["O", 0.8411, 0.4191, 0.0149], ["Hf", 0.6059, 0.5151, 0.7694], ["O", 0.8643, 0.1826, 0.0199], ["Al", 0.8254, 0.2833, 0.3768], ["O", 0.2978, 0.1912, 0.2703], ["O", 0.0032, 0.2904, 0.8535], ["Al", 0.5025, 0.5181, 0.2347], ["O", 0.9541, 0.9375, 0.1098], ["O", 0.4598, 0.3695, 0.1917], ["O", 0.3859, 0.598, 0.2976], ["Hf", 0.676, 0.5978, 0.4513], ["Hf", 0.6986, 0.2923, 0.9762], ["Al", 0.8397, 0.4627, 0.6122], ["Al", 0.5718, 0.2758, 0.2806], ["O", 0.6226, 0.467, 0.3241], ["O", 0.1162, 0.9176, 0.6742], ["O", 0.2959, 0.4416, 0.4828], ["Hf", 0.4778, 0.7994, 0.7806], ["O", 0.8283, 0.8885, 0.6581], ["Hf", 0.7584, 0.4902, 0.1746], ["Hf", 0.4468, 0.7559, 0.418], ["O", 0.2675, 0.0537, 0.4257], ["O", 0.6051, 0.9158, 0.7155], ["O", 0.273, 0.5909, 0.6557], ["O", 0.5363, 0.1139, 0.2297], ["O", 0.2755, 0.6537, 0.0567], ["O", 0.4265, 0.0311, 0.8209], ["O", 0.098, 0.35, 0.0731], ["O", 0.5909, 0.1502, 0.976], ["Hf", 0.9563, 0.254, 0.1501], ["Al", 0.2502, 0.5567, 0.3746], ["O", 0.0541, 0.6382, 0.2192], ["O", 0.767, 0.2002, 0.8163], ["O", 0.1747, 0.0151, 0.9504], ["O", 0.4448, 0.6157, 0.8045], ["O", 0.6378, 0.7629, 0.5228], ["Hf", 0.9619, 0.7508, 0.0965], ["O", 0.6775, 0.2565, 0.4062], ["Al", 0.3961, 0.5171, 0.5836], ["O", 0.1627, 0.465, 0.8053], ["Hf", 0.6549, 0.9365, 0.5349], ["O", 0.8833, 0.3824, 0.2651], ["O", 0.1287, 0.8252, 0.0361], ["Hf", 0.6253, 0.087, 0.7913], ["O", 0.0265, 0.5849, 0.9835], ["O", 0.6502, 0.7026, 0.7979], ["O", 0.6447, 0.1111, 0.6026], ["O", 0.9713, 0.1145, 0.6066], ["O", 0.4952, 0.6025, 0.5098], ["Hf", 0.3188, 0.8293, 0.0865], ["O", 0.9533, 0.0137, 0.8426], ["O", 0.343, 0.8018, 0.8987], ["Hf", 0.3921, 0.0176, 0.2993], ["O", 0.0359, 0.7761, 0.5107], ["Hf", 0.287, 0.2454, 0.4574], ["O", 0.6916, 0.956, 0.921], ["O", 0.2564, 0.1854, 0.7988], ["O", 0.8046, 0.9576, 0.4423], ["O", 0.4643, 0.2844, 0.4104], ["O", 0.8457, 0.5939, 0.5244], ["Hf", 0.149, 0.5339, 0.1063], ["Hf", 0.2763, 0.6134, 0.8676], ["Hf", 0.1404, 0.4715, 0.6131], ["Al", 0.1057, 0.9862, 0.0954], ["O", 0.1543, 0.2987, 0.599], ["Al", 0.321, 0.0744, 0.9407], ["O", 0.2996, 0.2148, 0.0113], ["O", 0.3924, 0.1836, 0.5826], ["O", 0.4766, 0.4191, 0.6646], ["O", 0.3795, 0.8099, 0.6337], ["O", 0.6802, 0.4445, 0.5858], ["O", 0.8691, 0.1585, 0.2853], ["Hf", 0.5842, 0.0036, 0.0757], ["Hf", 0.0745, 0.8874, 0.8521], ["O", 0.5275, 0.2284, 0.7555], ["O", 0.2187, 0.9624, 0.2064], ["Hf", 0.651, 0.7445, 0.1537], ["O", 0.2136, 0.4513, 0.2521], ["O", 0.5899, 0.7054, 0.3142]]}, "run_times": ["r²SCAN and HSE06 on the channel's crystal in our DFT code (8 atoms): 46 s on 16 vCPUs (Intel Xeon).", "melt, quench and vibrations of the glass with PET-MAD, 6 runs (114 atoms): 2,317 to 2,909 s each on 4 vCPUs (AMD EPYC).", "r²SCAN relaxation of the glass in our DFT code, 6 runs (114 atoms): 196 to 564 s each on 16 vCPUs (AMD EPYC, Intel Xeon).", "levels of the glass in our DFT code, once with HSE06 and twice with dielectric-dependent PBE0, 6 runs (114 atoms): 466 to 752 s each on 16 vCPUs (AMD EPYC).", "melt and quench of the insulator on the channel with PET-MAD, 10 runs (234 atoms): 671 to 1,952 s each on 16 vCPUs (AMD EPYC, Intel Xeon).", "r²SCAN relaxation of the stack in our DFT code, 10 runs (234 atoms): 262 to 529 s each on 16 vCPUs (AMD EPYC, Intel Xeon)."]}